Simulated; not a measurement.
{"formula": "Nb2Si", "space_group": "I4/mcm", "property": "relaxed structure and formation energy", "method": {"name": "r²SCAN", "program": "dft", "known_error": "On alloys and other crystals with few anions or none in our tests, it missed measured formation enthalpies by 0.05 eV per atom and volumes by 1.5% on average. Its competing phases and elements may have used one too. Put on one zero, their energies agreed within 0.13 meV per atom in nine of ten, but about one magnetic run in fifty ended in another state."}, "notes": ["A learned potential took the relaxation's first steps, and DFT finished it. No distortion of lower symmetry was looked for, except any that an order of spins or orbitals brings, so the crystal may be unstable against one.", "The hull is built from a list of measured and predicted phases of these elements, in the same method. Most of those were relaxed by a learned potential and then loosely by DFT, which in a few left the potential's cell as it was.", "In our tests the cohesive energies of 22 transition metals missed by 0.4 eV per atom on average, and a compound carries its elements' errors in proportion.", "The states at the Fermi level are averaged over about 0.1 eV.", "The formation energy is relative to bcc Nb and diamond Si.", "Our list of phases has no other structure of this formula, so none was compared."], "structure": {"cell": {"a": 6.186, "c": 5.11}, "sites": [["Nb", "8h", 0.1637, 0.6637, 0], ["Si", "4a", 0, 0, 0.25]], "relaxed_in": "r²SCAN", "before_relaxation": {"source": "a calculated one, made by putting other elements into a structure from the Materials Project or the Crystallography Open Database and relaxing it with the learned potential PET-OMat", "space_group": "I4/mcm", "cell": {"a": 6.202, "c": 5.165}, "sites": [["Nb", "8h", 0.1632, 0.6632, 0], ["Si", "4a", 0, 0, 0.25]]}}, "values": {"formation_energy_eV_per_atom": -0.631, "energy_above_hull_meV_per_atom": 25, "cohesive_energy_eV_per_atom": 6.47, "band_gap_eV": 0.0, "states_at_fermi_level_per_eV_per_atom": 0.6, "unenhanced_sommerfeld_coefficient_mJ_per_K2_per_mol_of_atoms": 1.4, "density_g_per_cm3": 7.26, "volume_Å3_per_atom": 16.3, "magnetic_order": "none", "dimensions_of_bonding": 3, "is_polar": false, "nearest_neighbours_Å": {"Si–Si": 2.56, "Nb–Si": 2.64}, "neighbours": {"Nb": "4 Si at 2.64 Å and 11 Nb at 2.86 to 3.27 Å", "Si": "2 Si at 2.56 Å and 8 Nb at 2.64 Å"}, "lowest_mixture_of_other_formulas": [{"formula": "Nb5Si3", "space_group": "I4/mcm", "share_of_atoms": 0.889, "formation_energy_eV_per_atom": -0.738, "structure_is_from": "the Materials Project"}, {"formula": "Nb", "share_of_atoms": 0.111}], "energy_above_that_mixture_meV_per_atom": 25}, "notes_on_the_results": {"notes": ["The relaxed crystal is itself among the listed phases, one built by analogy with a form of Ta₂Si.", "No lower state came from starting with parallel or opposed spins."]}, "run_times": {"relaxation_and_ground_state": ["The learned potential PET-MAD, first guess at the structure, which DFT may not use (6 atoms): 9 s on 4 vCPUs (Intel Xeon).", "r²SCAN single point, 12 runs: from 3 s (6 atoms, 7×7×7 k-mesh, spin-polarised, light settings) to 13 s (12 atoms, 180 k-points, spin-polarised, light settings) on 4 vCPUs, summing to 88 s.", "r²SCAN relaxation (6 atoms, 360 k-points, 5 steps): 4 s on 4 vCPUs (AMD EPYC 9R45).", "r²SCAN single point with band energies (6 atoms, 8×8×8 k-mesh, bands at 216 k-points): 11 s on 4 vCPUs (Intel Xeon 6975P-C).", "Together these used 7.5 vCPU-minutes."]}}